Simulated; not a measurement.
{"formula": "W2Mo5", "space_group": "R-3m", "property": "plasma frequency and Fermi velocity", "method": {"name": "r²SCAN", "program": "The DFT code and BoltzTraP2 26.3.1", "known_error": "In our tests on 28 metals, its plasma frequencies missed the measured ones by 13% in the median and were mostly too high, most of all in the magnets Fe and FeSn, at 1.7 and 2.6 times the measured."}, "notes": ["BoltzTraP2 interpolated the bands from 3806 irreducible k-points. The sums over the Fermi surface are at 300 K, without spin–orbit coupling. The plasma frequency is Drude's, unscreened. All electrons are taken to have one mean free path λ, which isn't calculated. Correlations that make electrons heavier are left out."], "structure": {"cell": {"a": 4.465, "c": 19.123}, "sites": [["W", "6c", 0, 0, 0.4286], ["Mo", "3a", 0, 0, 0], ["Mo", "6c", 0, 0, 0.1429], ["Mo", "6c", 0, 0, 0.2858]], "relaxed_in": "r²SCAN", "starting_structure": "a calculated one from the Alexandria database"}, "values": {"plasma_frequency_eV": 7.49, "rms_fermi_velocity_1e5_m_per_s": 8.32, "resistivity_times_mean_free_path_1e-16_ohm_m2": 7.78, "lowest_plasma_frequency_eV": 7.48, "highest_plasma_frequency_eV": 7.5, "resistivity_times_mean_free_path_along_best_axis_1e-16_ohm_m2": 7.59, "resistivity_times_mean_free_path_along_worst_axis_1e-16_ohm_m2": 7.88}, "ground_state": {"method": "r²SCAN", "program": "dft", "energy_above_hull_meV_per_atom": 3, "magnetic_order": "none"}, "notes_on_the_results": {"notes": ["The plasma frequency is 7.48 eV in the ab plane and 7.50 along c, with a root mean square of 7.49. On their own k-mesh, these sums have 0.49 states per eV and atom at the Fermi level.", "The resistivity times λ is 7.88 × 10⁻¹⁶ Ω m² in the ab plane and 7.59 along c, with a harmonic mean of 7.78."]}, "run_times": {"this_property": ["r²SCAN single point with band energies, 2 runs (7 atoms, 392 k-points): 8 s (bands at 98 k-points) and 10 s (bands at 213 k-points) on 4 vCPUs (AMD EPYC).", "r²SCAN single point with band energies, 9 runs (7 atoms, 392 k-points): from 7 s (bands at 320 k-points) to 17 s (bands at 1,268 k-points) on 16 vCPUs (AMD EPYC), summing to 1.7 min.", "BoltzTraP2, band interpolation and Boltzmann transport, 4 runs (7 atoms, 6 bands): from 17 s (1,513 irreducible k-points) to 19 s (213 irreducible k-points) on 4 vCPUs (AMD EPYC), summing to 73 s.", "BoltzTraP2, band interpolation and Boltzmann transport (7 atoms, 6 bands, 3,806 irreducible k-points): 42 s on 32 vCPUs (AMD EPYC).", "Together these used 55 vCPU-minutes."]}}